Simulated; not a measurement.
{"formula": "Fe6Ni2Pt", "space_group": "C2/m", "property": "relaxed structure and formation energy", "method": {"name": "r²SCAN", "program": "dft", "known_error": "On magnetic metals in our tests, it missed measured formation enthalpies by 0.08 eV per atom and volumes by 2% on average. Its competing phases and elements may have used any of our builds. Put on one zero, their energies agreed within 0.13 meV per atom in nine of ten, but about one magnetic run in fifty ended in another state."}, "notes": ["A learned potential took the relaxation's first steps, and DFT finished it. No distortion of lower symmetry was looked for, except any that an order of spins or orbitals brings, so the crystal may be unstable against one.", "The values with spin–orbit coupling rest on a further run, with no atom moved and the spins started along c. All the others leave it out.", "The hull is built from a list of measured and predicted phases of these elements, in the same method. Most of those were relaxed by a learned potential and then loosely by DFT, which in a few left the potential's cell as it was.", "In our tests the cohesive energies of 22 transition metals missed by 0.4 eV per atom on average, and a compound carries its elements' errors in proportion.", "The states at the Fermi level are averaged over about 0.1 eV.", "A label such as Fe1 counts that element's sites, in the structure's order.", "The formation energy is relative to ferromagnetic bcc Fe, ferromagnetic fcc Ni and fcc Pt.", "Our list of phases has no other structure of this formula, so none was compared.", "r²SCAN puts the magnetic metals Cr, Fe and Co too low in energy beside many of their compounds, so one that has been made can seem unstable, most of all where that element is among its competing phases. In our tests, the formation energies of CoSb, Co₂P, Zr₂Co, HfCo₂, FeGe, FeSi and Cr₃Si lay about 0.1 to 0.2 eV per atom above measured ones, but those of Pt's alloys with Cr or Fe (CrPt₃, FePt, FePt₃ and Fe₃Pt) lay about as far below.", "r²SCAN can give a metal moments that are too large, or that the real one lacks, and can choose the wrong order."], "structure": {"cell": {"a": 11.674, "b": 3.225, "c": 6.091, "beta": 108.33}, "sites": [["Fe", "4i", 0.1095, 0, 0.6687], ["Fe", "4i", 0.2205, 0, 0.3365], ["Fe", "4i", 0.3298, 0, 0.9951], ["Ni", "4i", 0.4425, 0, 0.647], ["Pt", "2a", 0, 0, 0]], "relaxed_in": "r²SCAN", "before_relaxation": {"source": "a calculated one from the Alexandria database", "space_group": "C2/m", "cell": {"a": 11.473, "b": 3.404, "c": 5.921, "beta": 108.45}, "sites": [["Fe", "4i", 0.1099, 0, 0.6693], ["Fe", "4i", 0.2216, 0, 0.3363], ["Fe", "4i", 0.3307, 0, 0.9947], ["Ni", "4i", 0.4426, 0, 0.6493], ["Pt", "2a", 0, 0, 0]]}}, "values": {"formation_energy_eV_per_atom": -0.096, "energy_above_hull_meV_per_atom": 52, "cohesive_energy_eV_per_atom": 4.87, "band_gap_eV": 0.0, "states_at_fermi_level_per_eV_per_atom": 0.63, "unenhanced_sommerfeld_coefficient_mJ_per_K2_per_mol_of_atoms": 1.49, "density_g_per_cm3": 9.88, "volume_Å3_per_atom": 12.09, "magnetic_order": "ferromagnetic", "kind_of_order_is_decided_in_this_method": true, "net_moment_μB_per_formula_unit": 18.91, "formation_energy_with_spin_orbit_eV_per_atom": -0.094, "band_gap_with_spin_orbit_eV": 0.0, "states_at_fermi_level_with_spin_orbit_per_eV_per_atom": 0.61, "dimensions_of_bonding": 3, "is_polar": false, "nearest_neighbours_Å": {"Fe–Ni": 2.44, "Fe–Fe": 2.48, "Fe–Pt": 2.55}, "neighbours": {"Fe1": "4 Ni (2 at 2.44 and 2 at 2.50 Å), 7 Fe at 2.53 to 2.73 Å and 1 Pt at 2.71 Å [cuboctahedron]", "Fe2": "8 Fe at 2.49 to 2.76 Å, 3 Ni (2 at 2.52 and 1 at 2.69 Å) and 1 Pt at 2.74 Å [cuboctahedron]", "Fe3": "8 Fe at 2.48 to 2.76 Å, 2 Pt at 2.55 Å and 2 Ni at 2.83 and 2.86 Å", "Ni": "9 Fe at 2.44 to 2.86 Å, 1 Ni at 2.55 Å and 2 Pt at 2.60 Å", "Pt": "8 Fe (4 at 2.55, 2 at 2.71 and 2 at 2.74 Å) and 4 Ni at 2.60 Å [cuboctahedron]"}, "shortest_distances_of_other_pairs_Å": {"Pt–Pt": 3.22}, "lowest_mixture_of_other_formulas": [{"formula": "Fe5Pt", "space_group": "Cmmm", "share_of_atoms": 0.5, "formation_energy_eV_per_atom": -0.16, "structure_is_from": "Alexandria"}, {"formula": "FeNi", "space_group": "P4/mmm", "share_of_atoms": 0.389, "formation_energy_eV_per_atom": -0.105, "structure_is_from": "the Materials Project"}, {"formula": "Fe2NiPt", "space_group": "P4/mmm", "share_of_atoms": 0.111, "formation_energy_eV_per_atom": -0.246, "structure_is_from": "Alexandria"}], "energy_above_that_mixture_meV_per_atom": 52}, "run_times": {"relaxation_and_ground_state": ["The learned potential PET-OMat, first guess at the structure, which DFT may not use (9 atoms): 5 s on 4 vCPUs (AMD EPYC).", "r²SCAN single point, 2 runs (9 atoms): 15 s (80 k-points, spin-polarised) and 15 s (324 k-points, light settings) on 4 vCPUs (Intel Xeon).", "r²SCAN single point, 41 runs (spin-polarised): from 5 s (9 atoms, 324 k-points, light settings) to 52 s (18 atoms, 384 k-points) on 16 vCPUs, summing to 14 min.", "r²SCAN relaxation, 5 runs (spin-polarised): from 26 s (9 atoms, 360 k-points, 2 steps) to 56 s (9 atoms, 432 k-points, 8 steps) on 16 vCPUs (Intel Xeon), summing to 3.2 min.", "r²SCAN single point with band energies, 2 runs (9 atoms, 864 k-points, bands at 270 k-points, spin-polarised): 27 to 46 s each on 16 vCPUs (Intel Xeon).", "r²SCAN single point with density of states (9 atoms, 225 k-points, 1,800-point k-mesh for the density of states, spin-polarised): 17 s on 16 vCPUs (Intel Xeon).", "r²SCAN+SOC single point with density of states (9 atoms, 225 k-points, 1,800-point k-mesh for the density of states): 58 s on 16 vCPUs (Intel Xeon).", "Together these used 5.2 vCPU-hours."]}}